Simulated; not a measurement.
{"formula": "TiFeNiZn", "space_group": "F-43m", "property": "plasma frequency and Fermi velocity", "method": {"name": "r²SCAN", "program": "The DFT code and BoltzTraP2 26.3.1", "known_error": "In our tests on 28 metals, its plasma frequencies missed the measured ones by 13% in the median and were mostly too high, most of all in the magnets Fe and FeSn, at 1.7 and 2.6 times the measured."}, "notes": ["BoltzTraP2 interpolated the bands from 189 irreducible k-points. The sums over the Fermi surface are at 300 K, without spin–orbit coupling. The plasma frequency is Drude's, unscreened. All electrons are taken to have one mean free path λ, which isn't calculated. Correlations that make electrons heavier are left out.", "These are the figures of the magnetic order that is given, and can change much with that order.", "The remaining notes are on the crystal's structure and ground state.", "r²SCAN puts the magnetic metals Cr, Fe and Co too low in energy beside many of their compounds, so one that has been made can seem unstable, most of all where that element is among its competing phases.", "r²SCAN can give a metal moments that are too large, or that the real one lacks, and can choose the wrong order."], "caution": "The crystal's structure or ground state is in some doubt; see the notes after the results.", "structure": {"cell": {"a": 5.853}, "sites": [["Ti", "4a", 0, 0, 0], ["Fe", "4c", 0.25, 0.25, 0.25], ["Ni", "4d", 0.75, 0.75, 0.75], ["Zn", "4b", 0.5, 0.5, 0.5]], "relaxed_in": "r²SCAN", "starting_structure": "a calculated one from the Open Quantum Materials Database"}, "values": {"plasma_frequency_eV": 1.9, "rms_fermi_velocity_1e5_m_per_s": 1.79, "resistivity_times_mean_free_path_1e-16_ohm_m2": 27.3}, "ground_state": {"method": "r²SCAN", "program": "dft", "energy_above_hull_meV_per_atom": 109, "magnetic_order": "antiferromagnetic"}, "notes_on_the_results": {"notes": ["On their own k-mesh, these sums have 0.54 states per eV and atom at the Fermi level.", "The remaining notes are on the crystal's structure and ground state.", "In its magnetic order, a distortion strains the crystal by up to 1.8%, which is averaged out in the structure that is given."]}, "run_times": {"this_property": ["r²SCAN single point with band energies, 3 runs (8 atoms, 864 k-points, spin-polarised): from 19 s (bands at 84 k-points) to 32 s (bands at 320 k-points) on 16 vCPUs (AMD EPYC), summing to 79 s.", "BoltzTraP2, band interpolation and Boltzmann transport, 2 runs (8 atoms, 16 bands): 6 s (84 irreducible k-points) and 7 s (189 irreducible k-points) on 4 vCPUs (AMD EPYC).", "Together these used 22 vCPU-minutes."]}}